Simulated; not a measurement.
{"material": "amorphous Ti₃₉Si₃₇Hf₂₄ oxide", "family": "amorphous high-κ oxides", "design": {"base": "Ti", "second": "Hf", "second_percent": 24, "third": "Si", "third_percent": 37, "fourth": null, "fourth_percent": 0, "nitrogen": 0}, "nominal_atomic_percent": {"Hf": 8.0, "O": 66.67, "Si": 12.33, "Ti": 13.0}, "method": "One cell of this glass, which learned potentials quenched from the melt and DFT then relaxed. One cell's values scatter about the glass's. Springs kept the hot anions from pairing. So fast a quench leaves more disorder than a real glass has, and the composition may really crystallise or unmix. VASP then calculated the cells in r²SCAN+rVV10 at one k-point, without spin. A learned potential proposes how the ions follow a strain or a field, and directions in which it slides are pinned. That can leave one cell's modulus a fifth too high. The moduli are Voigt's averages, an upper bound. Neighbours are counted within 1.32 times the cation's usual distance to its three nearest anions, and their means are over the cations. The mean bond length averages each kind of bond's median. The formation energy is from the elements' crystals and molecules, with no correction. The electrons' responses are plain r²SCAN's. The spectrum is of independent electrons on a finer mesh, with the empty bands raised by HSE06's shift. Tauc's line is fitted where α is 30,000 to 200,000 per cm, and no gap is given where it ends well below the cells' lowest transitions. The index is at 633 nm, from ε∞ in a finite field, with that spectrum's dispersion.", "check_against_measurements": {"summary": "Against measurements on dense films and bulk glasses of oxides and oxynitrides, this method's mean error, and its root-mean-square error in a change, were: density 1% low and 5% (45 cases); Young's modulus 18% low and 21% (29 cases); index 1% high and 3% (34 cases); dielectric constant κ 3% low and 37% (76 cases); Tauc gap 13% low and 23% (31 cases, and 1 with no value). Over amorphous materials of all sorts, they were 1% high and 2% for 50 bond lengths, and 1% high and 13% for 53 coordination numbers. No formation energy or thermal conductivity was compared.", "properties": {"density": {"bar": "met", "least_change_taken_as_resolved": "12%"}, "Young's modulus": {"bar": "missed, with an error in a change of 21% (23% among films), against a bar of 11% and 64% for predicting no change", "least_change_taken_as_resolved": "26%"}, "refractive index": {"bar": "missed, with an error in a change of 4.1% among films, against a bar of 3.5% and 19% for predicting no change", "least_change_taken_as_resolved": "7%"}, "dielectric constant κ": {"bar": "missed, with an error in a change of 37% (45% among films), against a bar of 15% and 90% for predicting no change", "least_change_taken_as_resolved": "57%"}, "Tauc gap": {"bar": "missed, with an error in a change of 23%, against a bar of 9% and 39% for predicting no change", "least_change_taken_as_resolved": "26%"}, "mean bond length": {"bar": "missed, with an error in a change of 2.7% among films, against a bar of 2% and 22% for predicting no change", "least_change_taken_as_resolved": "4%"}, "mean coordination number": {"bar": "missed, with an error in a change of 13% (15% among films), against a bar of 10% and 69% for predicting no change", "least_change_taken_as_resolved": "17%"}}}, "atoms_in_the_cell": {"Hf": 8, "O": 66, "Si": 12, "Ti": 13}, "density_g_per_cm3": 4.596, "youngs_modulus_gpa": 99.515, "mean_coordination": 5.061, "mean_bond_length_angstrom": 1.876, "formation_energy_ev_per_atom": -3.266, "static_dielectric_constant": 12.988, "refractive_index": 1.948, "tauc_gap_ev": 4.417, "bulk_modulus_gpa": 76.549, "shear_modulus_gpa": 38.772, "electronic_dielectric_constant": 3.66, "hse06_gap_between_levels_at_gamma_ev": 4.42, "failures": [], "structure_from_the_learned_potential": {"cubic_cell_side_angstrom": 10.751, "positions_angstrom": {"Hf": [[10.175, 8.894, 5.655], [1.987, 4.872, 0.62], [5.919, 4.382, 10.136], [1.58, 1.059, 5.307], [10.565, 8.825, 8.985], [8.483, 4.105, 2.447], [1.085, 5.867, 7.734], [4.228, 3.639, 6.87]], "O": [[8.273, 1.056, 9.004], [1.44, 4.592, 9.505], [4.263, 7.882, 5.544], [7.972, 10.653, 0.828], [1.948, 7.042, 5.981], [3.177, 2.547, 5.278], [5.853, 0.914, 4.945], [2.236, 3.934, 7.325], [6.475, 6.846, 5.786], [4.018, 4.93, 3.178], [7.927, 6.943, 8.367], [7.797, 4.336, 9.236], [1.715, 1.705, 3.363], [0.706, 1.103, 0.989], [2.939, 10.448, 0.933], [9.428, 8.579, 10.544], [5.24, 9.345, 1.351], [1.011, 10.092, 9.888], [8.506, 2.823, 0.582], [10.234, 0.288, 4.716], [8.345, 4.904, 6.654], [5.89, 3.41, 5.431], [4.717, 10.634, 9.81], [3.988, 5.317, 5.75], [4.07, 5.089, 0.587], [1.327, 9.723, 5.424], [4.5, 3.56, 8.936], [2.803, 9.012, 7.888], [3.642, 8.252, 10.338], [2.68, 1.836, 9.514], [0.277, 3.608, 0.852], [9.977, 5.407, 8.791], [5.942, 2.18, 10.415], [10.364, 2.657, 8.987], [5.367, 6.864, 2.261], [9.032, 5.253, 0.862], [6.979, 8.873, 9.946], [5.744, 5.054, 7.418], [7.314, 5.059, 3.836], [2.569, 7.613, 3.389], [3.279, 6.441, 8.213], [0.179, 2.808, 5.125], [5.467, 7.841, 8.143], [10.516, 7.828, 4.0], [0.099, 5.162, 6.208], [1.078, 6.359, 1.448], [3.464, 10.722, 5.723], [8.219, 9.009, 5.515], [7.628, 2.375, 3.641], [6.09, 8.941, 3.736], [10.573, 7.685, 7.246], [4.897, 2.468, 3.12], [1.32, 7.402, 9.325], [1.741, 4.764, 4.194], [6.123, 6.341, 10.16], [0.963, 1.46, 7.221], [9.876, 4.781, 3.717], [7.579, 8.199, 1.687], [4.775, 1.555, 7.366], [9.965, 10.174, 7.564], [0.749, 9.312, 1.705], [8.778, 1.856, 6.336], [5.786, 9.889, 6.681], [2.302, 3.25, 1.827], [6.31, 4.441, 1.473], [10.017, 2.411, 2.767]], "Si": [[0.77, 2.357, 1.996], [4.155, 9.668, 0.229], [2.874, 7.821, 9.004], [6.096, 2.319, 4.213], [4.97, 0.405, 6.19], [1.336, 10.421, 0.68], [6.633, 7.502, 9.194], [0.24, 4.433, 4.811], [8.042, 9.085, 0.413], [8.467, 5.421, 8.177], [6.065, 8.308, 2.269], [5.008, 5.338, 1.942]], "Ti": [[4.464, 1.608, 9.28], [0.912, 7.77, 2.612], [6.928, 5.071, 5.551], [4.854, 6.611, 6.966], [7.65, 1.4, 10.608], [9.662, 1.27, 7.77], [9.652, 4.133, 10.395], [2.808, 8.853, 6.099], [6.499, 8.696, 5.456], [3.23, 3.138, 3.507], [9.405, 1.814, 4.548], [1.428, 2.762, 8.546], [2.872, 6.262, 4.578]]}}, "structure_relaxed_by_dft": {"cubic_cell_side_angstrom": 10.755, "positions_angstrom": {"Hf": [[10.184, 8.888, 5.655], [1.995, 4.863, 0.606], [5.936, 4.378, 10.152], [1.585, 1.055, 5.308], [10.573, 8.826, 8.979], [8.499, 4.103, 2.44], [1.086, 5.871, 7.736], [4.235, 3.635, 6.874]], "O": [[8.273, 1.062, 9.0], [1.398, 4.592, 9.509], [4.264, 7.892, 5.543], [7.996, 10.667, 0.823], [1.953, 7.029, 5.981], [3.161, 2.547, 5.296], [5.853, 0.922, 4.96], [2.25, 3.925, 7.352], [6.469, 6.845, 5.779], [4.027, 4.936, 3.194], [7.917, 6.956, 8.36], [7.801, 4.349, 9.23], [1.716, 1.702, 3.368], [0.705, 1.104, 0.989], [2.937, 10.452, 0.944], [9.435, 8.587, 10.539], [5.243, 9.354, 1.357], [1.012, 10.092, 9.889], [8.528, 2.837, 0.569], [10.226, 0.272, 4.713], [8.344, 4.911, 6.646], [5.874, 3.426, 5.419], [4.719, 10.648, 9.82], [3.967, 5.32, 5.768], [4.08, 5.07, 0.598], [1.322, 9.722, 5.42], [4.533, 3.563, 8.935], [2.79, 9.015, 7.886], [3.644, 8.263, 10.34], [2.691, 1.856, 9.53], [0.284, 3.61, 0.853], [9.975, 5.433, 8.782], [5.957, 2.189, 10.426], [10.362, 2.66, 8.972], [5.369, 6.873, 2.265], [9.045, 5.267, 0.851], [6.978, 8.881, 9.95], [5.743, 5.065, 7.408], [7.329, 5.06, 3.829], [2.542, 7.633, 3.41], [3.274, 6.441, 8.22], [0.189, 2.788, 5.124], [5.45, 7.841, 8.146], [10.518, 7.803, 4.009], [0.11, 5.133, 6.222], [1.108, 6.344, 1.459], [3.459, 10.725, 5.734], [8.223, 9.014, 5.537], [7.621, 2.384, 3.638], [6.097, 8.95, 3.747], [10.584, 7.68, 7.239], [4.88, 2.473, 3.126], [1.318, 7.405, 9.327], [1.753, 4.746, 4.201], [6.126, 6.339, 10.163], [0.962, 1.451, 7.224], [9.893, 4.769, 3.717], [7.586, 8.212, 1.689], [4.766, 1.557, 7.374], [9.982, 10.18, 7.561], [0.744, 9.311, 1.706], [8.789, 1.867, 6.331], [5.789, 9.892, 6.698], [2.299, 3.256, 1.836], [6.326, 4.445, 1.486], [10.018, 2.416, 2.768]], "Si": [[0.771, 2.359, 1.998], [4.157, 9.677, 0.235], [2.873, 7.827, 9.007], [6.089, 2.321, 4.211], [4.968, 0.403, 6.202], [1.335, 10.424, 0.681], [6.623, 7.51, 9.198], [0.246, 4.415, 4.818], [8.049, 9.094, 0.41], [8.462, 5.435, 8.17], [6.071, 8.318, 2.274], [5.018, 5.341, 1.952]], "Ti": [[4.477, 1.617, 9.298], [0.895, 7.762, 2.608], [6.933, 5.077, 5.539], [4.846, 6.607, 6.962], [7.665, 1.412, 10.614], [9.661, 1.268, 7.768], [9.682, 4.165, 10.383], [2.804, 8.854, 6.093], [6.503, 8.697, 5.468], [3.217, 3.145, 3.522], [9.406, 1.801, 4.542], [1.426, 2.745, 8.54], [2.867, 6.26, 4.567]]}}, "run_times": ["melt and quench on the learned potential PET-MAD-S 1.6, 6 runs (99 to 102 atoms): 3,396 to 4,796 s each on 4 vCPUs (Intel Xeon).", "r²SCAN+rVV10 relaxation in VASP, 6 runs (99 to 102 atoms): 335 to 1,222 s each on 16 vCPUs (Intel Xeon).", "r²SCAN response to a field in VASP, 4 runs (99 to 102 atoms): 822 to 1,012 s each on 16 vCPUs (Intel Xeon).", "r²SCAN+rVV10 force constants in VASP, 4 runs (99 to 102 atoms): 619 to 1,031 s each on 16 vCPUs (AMD EPYC, Intel Xeon).", "r²SCAN+rVV10 elastic constants in VASP, 5 runs (99 to 102 atoms): 996 to 2,788 s each on 16 vCPUs (AMD EPYC, Intel Xeon).", "HSE06 levels in VASP, 4 runs (99 to 102 atoms): 132 to 606 s each on 16 vCPUs (AMD EPYC, Intel Xeon).", "r²SCAN optical spectrum in VASP, 4 runs (99 to 102 atoms): 446 to 1,580 s each on 16 vCPUs (AMD EPYC, Intel Xeon).", "r²SCAN+rVV10 elastic constants in VASP, with no result: 1,642 s on 16 vCPUs (AMD EPYC)."]}